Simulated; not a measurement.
{"material": "amorphous Tb₀.₉Sc₀.₁O₁.₅ on 4H-SiC", "family": "amorphous insulators on GaN and silicon carbide", "design": {"channel": "4H-SiC", "host": "Tb", "guest": "Sc", "share": 0.1, "nitrogen": 0}, "what": "one periodic stack of amorphous Tb₀.₉Sc₀.₁O₁.₅ and 4H-SiC(0001), with two interfaces", "formula": "Sc4Tb34C120H24O69Si120", "method": "Quenched from the melt with the learned potential PET-MAD, and partly relaxed in r²SCAN (our DFT code) with the channel's inner planes held. The barriers use this stack's line-up, HSE06 edges for the channel, and dielectric-dependent PBE0 edges for the vibrating glass. The channel is two mirrored halves, whose backs are capped with hydrogen and face each other across a gap.", "check_against_measurements": {"summary": "Barriers for holes were compared with 18 photoemission values from three groups, mostly of simple oxides on GaN. A change of insulator within one group's values was 0.63 eV off, against 1.03 eV for predicting no change, but among the metal oxides alone it was hardly better than predicting no change. Barriers for electrons failed the same check (1.6 eV off, no better than no change), and oxynitrides, the interface's own dipole and the other properties are unchecked.", "properties": {"barrier for holes": {"bar": "missed, with an error in a change of 0.63 eV, where 0.5 was allowed and predicting no change gives 1.03", "least_change_taken_as_resolved": "0.65 eV"}}, "failed": {"barrier for electrons": "an error in a change of 1.63 eV, against a bar of 0.50 and 1.60 for predicting no change"}}, "known_limit": "Against 12 measured cases on GaN and SiC, ten of this method's conduction edges were within about 0.8 eV, as often high as low. MgO's was about 3 eV too low, and that of an oxide of Al and Ti 1.5 eV too high. So a change in the barrier for electrons between insulators was no better than predicting none. Where our DFT code holds a lanthanide's 4f shell in the core, it uses pslibrary's PAW files with an added f projector. That projector was set by agreement with VASP, so a repeat in VASP isn't wholly independent.", "caveats": ["The learned potential treated Tb as Y. DFT has Tb with its 4f shell in the core, so the edges leave out any 4f levels.", "By our own rule, a cell is partly crystallised if its cations' strongest Bragg peak is over half a perfect crystal's. Glassy ones have 0.15 to 0.4 of it, and some lie between.", "The hybrid's gaps of these glasses can miss those of real films by about 2 eV either way. Silica's is 9.9 eV against a measured 8.9 (Afanas'ev and Stesmans, 2000), and MgO's barriers on GaN are 2.3 eV for holes and 0.1 for electrons, against a measured 1.2 and 2.8 (Supardan and colleagues, 2019)."], "quench_ps": 13.8, "partly_crystallised": false, "strongest_bragg_peak_of_the_cations": 0.394, "barriers_ev": {"electrons": -0.243, "holes": 2.515}, "r2scan_gap_at_one_k_point_ev": 1.853, "largest_force_left_ev_angstrom": 0.085, "structure_from_learned_potential": {"lattice_angstrom": [[9.228, 5.328, 0.0], [-9.228, 5.328, 0.0], [0.0, 0.0, 45.184]], "sites_fractional": [["Si", 0.003, 0.5028, 0.6077], ["Si", 0.1656, 0.8347, 0.6068], ["Si", 0.9999, 0.9987, 0.6043], ["Si", 0.1684, 0.3375, 0.606], ["Si", 0.336, 0.6722, 0.6078], ["Si", 0.334, 0.1641, 0.6067], ["Si", 0.5002, 0.5017, 0.6072], ["Si", 0.6696, 0.8375, 0.6065], ["Si", 0.4997, 0.0023, 0.6058], ["Si", 0.6648, 0.3307, 0.6093], ["Si", 0.8316, 0.6673, 0.6078], ["Si", 0.8374, 0.169, 0.6071], ["C", 0.1687, 0.6688, 0.5933], ["C", 0.3325, 0.9997, 0.592], ["C", 0.1685, 0.1688, 0.5929], ["C", 0.3351, 0.5043, 0.5932], ["C", 0.5016, 0.8357, 0.5929], ["C", 0.5008, 0.3338, 0.5939], ["C", 0.6666, 0.6681, 0.5931], ["C", 0.8345, 0.0018, 0.592], ["C", 0.6685, 0.169, 0.5934], ["C", 0.832, 0.4992, 0.5947], ["C", 0.9979, 0.8308, 0.5922], ["C", 0.0022, 0.3367, 0.5926], ["Si", 0.1671, 0.6668, 0.5512], ["Si", 0.333, 0.9998, 0.5506], ["Si", 0.1672, 0.1673, 0.5508], ["Si", 0.3336, 0.5011, 0.5511], ["Si", 0.5, 0.8334, 0.551], ["Si", 0.5005, 0.3334, 0.5514], ["Si", 0.6667, 0.6669, 0.5511], ["Si", 0.8331, 0.0003, 0.5505], ["Si", 0.6671, 0.1677, 0.5513], ["Si", 0.8327, 0.4995, 0.5518], ["Si", 0.9992, 0.8321, 0.5507], ["Si", 0.0003, 0.3341, 0.5509], ["C", 0.1667, 0.5, 0.537], ["C", 0.3333, 0.8333, 0.537], ["C", 0.1667, 1.0, 0.537], ["C", 0.3333, 0.3333, 0.537], ["C", 0.5, 0.6667, 0.537], ["C", 0.5, 0.1667, 0.537], ["C", 0.6667, 0.5, 0.537], ["C", 0.8333, 0.8333, 0.537], ["C", 0.6667, 1.0, 0.537], ["C", 0.8333, 0.3333, 0.537], ["C", 0.0, 0.6667, 0.537], ["C", 0.0, 0.1667, 0.537], ["Si", 0.1667, 0.5, 0.495], ["Si", 0.3333, 0.8333, 0.495], ["Si", 0.1667, 1.0, 0.495], ["Si", 0.3333, 0.3333, 0.495], ["Si", 0.5, 0.6667, 0.495], ["Si", 0.5, 0.1667, 0.495], ["Si", 0.6667, 0.5, 0.495], ["Si", 0.8333, 0.8333, 0.495], ["Si", 0.6667, 1.0, 0.495], ["Si", 0.8333, 0.3333, 0.495], ["Si", 0.0, 0.6667, 0.495], ["Si", 0.0, 0.1667, 0.495], ["C", 0.1667, 0.6667, 0.4811], ["C", 0.3333, 0.0, 0.4811], ["C", 0.1667, 0.1667, 0.4811], ["C", 0.3333, 0.5, 0.4811], ["C", 0.5, 0.8333, 0.4811], ["C", 0.5, 0.3333, 0.4811], ["C", 0.6667, 0.6667, 0.4811], ["C", 0.8333, 0.0, 0.4811], ["C", 0.6667, 0.1667, 0.4811], ["C", 0.8333, 0.5, 0.4811], ["C", 0.0, 0.8333, 0.4811], ["C", 0.0, 0.3333, 0.4811], ["Si", 0.1667, 0.6667, 0.4393], ["Si", 0.3333, 0.0, 0.4393], ["Si", 0.1667, 0.1667, 0.4393], ["Si", 0.3333, 0.5, 0.4393], ["Si", 0.5, 0.8333, 0.4393], ["Si", 0.5, 0.3333, 0.4393], ["Si", 0.6667, 0.6667, 0.4393], ["Si", 0.8333, 0.0, 0.4393], ["Si", 0.6667, 0.1667, 0.4393], ["Si", 0.8333, 0.5, 0.4393], ["Si", 0.0, 0.8333, 0.4393], ["Si", 0.0, 0.3333, 0.4393], ["C", 1.0, 0.5, 0.4255], ["C", 0.1667, 0.8333, 0.4255], ["C", 0.0, 0.0, 0.4255], ["C", 0.1667, 0.3333, 0.4255], ["C", 0.3333, 0.6667, 0.4255], ["C", 0.3333, 0.1667, 0.4255], ["C", 0.5, 0.5, 0.4255], ["C", 0.6667, 0.8333, 0.4255], ["C", 0.5, 1.0, 0.4255], ["C", 0.6667, 0.3333, 0.4255], ["C", 0.8333, 0.6667, 0.4255], ["C", 0.8333, 0.1667, 0.4255], ["Si", 1.0, 0.5, 0.3836], ["Si", 0.1667, 0.8333, 0.3836], ["Si", 0.0, 0.0, 0.3836], ["Si", 0.1667, 0.3333, 0.3836], ["Si", 0.3333, 0.6667, 0.3836], ["Si", 0.3333, 0.1667, 0.3836], ["Si", 0.5, 0.5, 0.3836], ["Si", 0.6667, 0.8333, 0.3836], ["Si", 0.5, 1.0, 0.3836], ["Si", 0.6667, 0.3333, 0.3836], ["Si", 0.8333, 0.6667, 0.3836], ["Si", 0.8333, 0.1667, 0.3836], ["C", 0.1667, 0.6667, 0.3696], ["C", 0.3333, 0.0, 0.3696], ["C", 0.1667, 0.1667, 0.3696], ["C", 0.3333, 0.5, 0.3696], ["C", 0.5, 0.8333, 0.3696], ["C", 0.5, 0.3333, 0.3696], ["C", 0.6667, 0.6667, 0.3696], ["C", 0.8333, 0.0, 0.3696], ["C", 0.6667, 0.1667, 0.3696], ["C", 0.8333, 0.5, 0.3696], ["C", 0.0, 0.8333, 0.3696], ["C", 0.0, 0.3333, 0.3696], ["H", 0.1667, 0.6667, 0.346], ["H", 0.3333, 0.0, 0.346], ["H", 0.1667, 0.1667, 0.346], ["H", 0.3333, 0.5, 0.346], ["H", 0.5, 0.8333, 0.346], ["H", 0.5, 0.3333, 0.346], ["H", 0.6667, 0.6667, 0.346], ["H", 0.8333, 0.0, 0.346], ["H", 0.6667, 0.1667, 0.346], ["H", 0.8333, 0.5, 0.346], ["H", 0.0, 0.8333, 0.346], ["H", 0.0, 0.3333, 0.346], ["Si", 0.0022, 0.5055, 0.9997], ["Si", 0.1655, 0.8409, 0.0007], ["Si", 0.0003, 0.0055, 0.9998], ["Si", 0.1653, 0.3355, 0.9989], ["Si", 0.3341, 0.6709, 0.9987], ["Si", 0.3319, 0.1686, 0.0025], ["Si", 0.4986, 0.5017, 0.9983], ["Si", 0.6687, 0.8352, 0.999], ["Si", 0.4975, 0.0039, 0.0015], ["Si", 0.6699, 0.3403, 0.0011], ["Si", 0.832, 0.6681, 0.9998], ["Si", 0.8281, 0.167, 0.0001], ["C", 0.1681, 0.6715, 0.0133], ["C", 0.3323, 0.0025, 0.0156], ["C", 0.1651, 0.1703, 0.0143], ["C", 0.332, 0.5027, 0.0129], ["C", 0.501, 0.8361, 0.013], ["C", 0.5011, 0.3372, 0.0141], ["C", 0.6654, 0.6676, 0.0133], ["C", 0.8328, 0.0023, 0.0138], ["C", 0.665, 0.1706, 0.0146], ["C", 0.8362, 0.5045, 0.0142], ["C", 0.9968, 0.8367, 0.0139], ["C", 0.9986, 0.3358, 0.0129], ["Si", 0.1671, 0.6672, 0.0554], ["Si", 0.3331, 0.0001, 0.0565], ["Si", 0.1659, 0.1673, 0.0559], ["Si", 0.3331, 0.5005, 0.055], ["Si", 0.5001, 0.8333, 0.0553], ["Si", 0.5005, 0.3345, 0.0558], ["Si", 0.6663, 0.6668, 0.0553], ["Si", 0.8332, 0.0001, 0.0555], ["Si", 0.6664, 0.1674, 0.0561], ["Si", 0.8341, 0.5009, 0.0559], ["Si", 0.9991, 0.8339, 0.0556], ["Si", 0.0, 0.3339, 0.0552], ["C", 0.1667, 0.5, 0.0695], ["C", 0.3333, 0.8333, 0.0695], ["C", 0.1667, 1.0, 0.0695], ["C", 0.3333, 0.3333, 0.0695], ["C", 0.5, 0.6667, 0.0695], ["C", 0.5, 0.1667, 0.0695], ["C", 0.6667, 0.5, 0.0695], ["C", 0.8333, 0.8333, 0.0695], ["C", 0.6667, 1.0, 0.0695], ["C", 0.8333, 0.3333, 0.0695], ["C", 0.0, 0.6667, 0.0695], ["C", 0.0, 0.1667, 0.0695], ["Si", 0.1667, 0.5, 0.1114], ["Si", 0.3333, 0.8333, 0.1114], ["Si", 0.1667, 1.0, 0.1114], ["Si", 0.3333, 0.3333, 0.1114], ["Si", 0.5, 0.6667, 0.1114], ["Si", 0.5, 0.1667, 0.1114], ["Si", 0.6667, 0.5, 0.1114], ["Si", 0.8333, 0.8333, 0.1114], ["Si", 0.6667, 1.0, 0.1114], ["Si", 0.8333, 0.3333, 0.1114], ["Si", 0.0, 0.6667, 0.1114], ["Si", 0.0, 0.1667, 0.1114], ["C", 0.1667, 0.6667, 0.1254], ["C", 0.3333, 0.0, 0.1254], ["C", 0.1667, 0.1667, 0.1254], ["C", 0.3333, 0.5, 0.1254], ["C", 0.5, 0.8333, 0.1254], ["C", 0.5, 0.3333, 0.1254], ["C", 0.6667, 0.6667, 0.1254], ["C", 0.8333, 0.0, 0.1254], ["C", 0.6667, 0.1667, 0.1254], ["C", 0.8333, 0.5, 0.1254], ["C", 0.0, 0.8333, 0.1254], ["C", 0.0, 0.3333, 0.1254], ["Si", 0.1667, 0.6667, 0.1672], ["Si", 0.3333, 0.0, 0.1672], ["Si", 0.1667, 0.1667, 0.1672], ["Si", 0.3333, 0.5, 0.1672], ["Si", 0.5, 0.8333, 0.1672], ["Si", 0.5, 0.3333, 0.1672], ["Si", 0.6667, 0.6667, 0.1672], ["Si", 0.8333, 0.0, 0.1672], ["Si", 0.6667, 0.1667, 0.1672], ["Si", 0.8333, 0.5, 0.1672], ["Si", 0.0, 0.8333, 0.1672], ["Si", 0.0, 0.3333, 0.1672], ["C", 1.0, 0.5, 0.181], ["C", 0.1667, 0.8333, 0.181], ["C", 0.0, 0.0, 0.181], ["C", 0.1667, 0.3333, 0.181], ["C", 0.3333, 0.6667, 0.181], ["C", 0.3333, 0.1667, 0.181], ["C", 0.5, 0.5, 0.181], ["C", 0.6667, 0.8333, 0.181], ["C", 0.5, 1.0, 0.181], ["C", 0.6667, 0.3333, 0.181], ["C", 0.8333, 0.6667, 0.181], ["C", 0.8333, 0.1667, 0.181], ["Si", 1.0, 0.5, 0.2229], ["Si", 0.1667, 0.8333, 0.2229], ["Si", 0.0, 0.0, 0.2229], ["Si", 0.1667, 0.3333, 0.2229], ["Si", 0.3333, 0.6667, 0.2229], ["Si", 0.3333, 0.1667, 0.2229], ["Si", 0.5, 0.5, 0.2229], ["Si", 0.6667, 0.8333, 0.2229], ["Si", 0.5, 1.0, 0.2229], ["Si", 0.6667, 0.3333, 0.2229], ["Si", 0.8333, 0.6667, 0.2229], ["Si", 0.8333, 0.1667, 0.2229], ["C", 0.1667, 0.6667, 0.2369], ["C", 0.3333, 0.0, 0.2369], ["C", 0.1667, 0.1667, 0.2369], ["C", 0.3333, 0.5, 0.2369], ["C", 0.5, 0.8333, 0.2369], ["C", 0.5, 0.3333, 0.2369], ["C", 0.6667, 0.6667, 0.2369], ["C", 0.8333, 0.0, 0.2369], ["C", 0.6667, 0.1667, 0.2369], ["C", 0.8333, 0.5, 0.2369], ["C", 0.0, 0.8333, 0.2369], ["C", 0.0, 0.3333, 0.2369], ["H", 0.1667, 0.6667, 0.2605], ["H", 0.3333, 0.0, 0.2605], ["H", 0.1667, 0.1667, 0.2605], ["H", 0.3333, 0.5, 0.2605], ["H", 0.5, 0.8333, 0.2605], ["H", 0.5, 0.3333, 0.2605], ["H", 0.6667, 0.6667, 0.2605], ["H", 0.8333, 0.0, 0.2605], ["H", 0.6667, 0.1667, 0.2605], ["H", 0.8333, 0.5, 0.2605], ["H", 0.0, 0.8333, 0.2605], ["H", 0.0, 0.3333, 0.2605], ["O", 0.2288, 0.0555, 0.8549], ["O", 0.0049, 0.5158, 0.9627], ["O", 0.7998, 0.0049, 0.9107], ["O", 0.6909, 0.1714, 0.7941], ["Tb", 0.8652, 0.5895, 0.738], ["Sc", 0.1584, 0.2052, 0.8636], ["O", 0.2012, 0.0423, 0.7548], ["Tb", 0.984, 0.9935, 0.7414], ["Tb", 0.4274, 0.1018, 0.8772], ["O", 0.5504, 0.6945, 0.6956], ["O", 0.3572, 0.8945, 0.9042], ["Tb", 0.7065, 0.1486, 0.7425], ["O", 0.1689, 0.2856, 0.9072], ["O", 0.335, 0.8771, 0.6965], ["O", 0.8004, 0.7574, 0.8613], ["O", 0.6783, 0.8481, 0.6429], ["O", 0.6166, 0.1548, 0.9116], ["O", 0.9506, 0.196, 0.8614], ["Tb", 0.7521, 0.2502, 0.8701], ["O", 0.6534, 0.322, 0.6471], ["Tb", 0.0992, 0.439, 0.7463], ["O", 0.4904, 0.4984, 0.9626], ["O", 0.1322, 0.4681, 0.6982], ["Tb", 0.8522, 0.8573, 0.6726], ["O", 0.2264, 0.5864, 0.9023], ["O", 0.1778, 0.3432, 0.6429], ["O", 0.3466, 0.6813, 0.6449], ["O", 0.5783, 0.0104, 0.8573], ["O", 0.156, 0.6888, 0.8517], ["Tb", 0.5882, 0.9353, 0.9311], ["O", 0.8575, 0.5109, 0.6915], ["Sc", 0.5087, 0.1914, 0.9432], ["O", 0.6707, 0.1069, 0.6942], ["O", 0.5303, 0.7131, 0.8998], ["Sc", 0.1919, 0.1364, 0.9325], ["O", 0.0093, 0.5072, 0.6439], ["O", 0.8476, 0.5727, 0.7891], ["O", 0.5911, 0.5442, 0.8155], ["O", 0.8119, 0.1587, 0.9645], ["O", 0.144, 0.2031, 0.8171], ["Tb", 0.6559, 0.495, 0.6757], ["Tb", 0.6654, 0.3705, 0.8088], ["Tb", 0.1616, 0.1659, 0.668], ["O", 0.8692, 0.3745, 0.74], ["O", 0.8205, 0.6694, 0.6447], ["Tb", 0.5333, 0.8769, 0.6737], ["O", 0.5357, 0.8831, 0.7559], ["O", 0.3067, 0.4327, 0.8556], ["O", 0.6789, 0.8386, 0.9628], ["O", 0.3268, 0.8998, 0.7973], ["O", 0.0027, 0.9933, 0.6405], ["O", 0.5945, 0.3157, 0.8561], ["Tb", 0.9334, 0.2164, 0.8066], ["O", 0.6255, 0.5008, 0.7291], ["O", 0.3306, 0.1504, 0.643], ["Tb", 0.0804, 0.6517, 0.8027], ["O", 0.9648, 0.6856, 0.9115], ["Tb", 0.0847, 0.4616, 0.8653], ["Tb", 0.3445, 0.5089, 0.9307], ["O", 0.367, 0.2998, 0.6941], ["Tb", 0.564, 0.6764, 0.7423], ["Tb", 0.185, 0.7289, 0.9325], ["O", 0.4993, 0.5029, 0.6436], ["Tb", 0.7538, 0.939, 0.8625], ["Tb", 0.0403, 0.8215, 0.8676], ["Tb", 0.4156, 0.2929, 0.7416], ["Tb", 0.0939, 0.6936, 0.678], ["O", 0.1313, 0.4601, 0.7989], ["O", 0.0308, 0.8342, 0.8174], ["Tb", 0.2334, 0.0514, 0.8042], ["O", 0.7909, 0.7922, 0.7587], ["O", 0.976, 0.0627, 0.6979], ["Tb", 0.4666, 0.1233, 0.6786], ["O", 0.8306, 0.6604, 0.9634], ["O", 0.4953, 0.0045, 0.6419], ["O", 0.3338, 0.675, 0.9617], ["O", 0.1653, 0.8563, 0.9654], ["O", 0.1209, 0.6676, 0.7527], ["O", 0.9115, 0.3887, 0.9042], ["O", 0.3536, 0.4765, 0.7555], ["Tb", 0.8024, 0.7531, 0.8061], ["O", 0.7928, 0.9712, 0.8148], ["Tb", 0.328, 0.4214, 0.8043], ["Tb", 0.9555, 0.2326, 0.928], ["Tb", 0.3211, 0.9003, 0.7451], ["Tb", 0.5573, 0.5734, 0.8607], ["Tb", 0.8857, 0.3264, 0.6769], ["O", 0.5284, 0.7474, 0.8375], ["Tb", 0.3824, 0.7602, 0.8703], ["O", 0.057, 0.9828, 0.9032], ["O", 0.3849, 0.2122, 0.9117], ["O", 0.4946, 0.0137, 0.9653], ["Tb", 0.3343, 0.5128, 0.6742], ["O", 0.9657, 0.7921, 0.7072], ["O", 0.9541, 0.1783, 0.7588], ["Sc", 0.8522, 0.505, 0.9363], ["O", 0.4917, 0.1411, 0.7323], ["O", 0.0067, 0.0153, 0.963], ["O", 0.8899, 0.4002, 0.8355], ["O", 0.6791, 0.3535, 0.9642], ["Tb", 0.8657, 0.8413, 0.9322], ["O", 0.1611, 0.3297, 0.9623], ["O", 0.85, 0.1761, 0.6425], ["Tb", 0.5558, 0.9371, 0.8046], ["O", 0.3307, 0.1642, 0.9667], ["O", 0.1572, 0.8343, 0.6425], ["O", 0.4267, 0.2728, 0.7919]]}, "structure_after_r2scan": {"lattice_angstrom": [[9.228, 5.328, 0.0], [-9.228, 5.328, 0.0], [0.0, 0.0, 45.184]], "sites_fractional": [["Si", 0.0032, 0.4989, 0.6081], ["Si", 0.1658, 0.8343, 0.606], ["Si", 0.9996, 0.998, 0.6047], ["Si", 0.1682, 0.3334, 0.6049], ["Si", 0.3349, 0.669, 0.6069], ["Si", 0.3304, 0.1614, 0.6065], ["Si", 0.4999, 0.498, 0.6065], ["Si", 0.6681, 0.8344, 0.6057], ["Si", 0.4985, 0.9988, 0.6052], ["Si", 0.6624, 0.3265, 0.6089], ["Si", 0.8321, 0.6644, 0.6075], ["Si", 0.8364, 0.1658, 0.6067], ["C", 0.1672, 0.6665, 0.5933], ["C", 0.3326, 0.9985, 0.5917], ["C", 0.1667, 0.1655, 0.5921], ["C", 0.3352, 0.5018, 0.5927], ["C", 0.5006, 0.8328, 0.5924], ["C", 0.4991, 0.3304, 0.5935], ["C", 0.6667, 0.6653, 0.593], ["C", 0.8338, 0.9993, 0.5919], ["C", 0.6676, 0.1658, 0.5932], ["C", 0.8319, 0.4961, 0.595], ["C", 0.9973, 0.8299, 0.5923], ["C", 0.0015, 0.3339, 0.5925], ["Si", 0.1668, 0.6664, 0.5512], ["Si", 0.3331, 0.9998, 0.5505], ["Si", 0.1667, 0.1663, 0.5505], ["Si", 0.3338, 0.5008, 0.5508], ["Si", 0.4998, 0.833, 0.5507], ["Si", 0.5, 0.3325, 0.5513], ["Si", 0.6668, 0.6664, 0.551], ["Si", 0.8333, 1.0, 0.5506], ["Si", 0.667, 0.1671, 0.5512], ["Si", 0.8328, 0.4989, 0.5518], ["Si", 0.999, 0.8322, 0.5507], ["Si", 0.0001, 0.3337, 0.5509], ["C", 0.1667, 0.5, 0.537], ["C", 0.3333, 0.8333, 0.537], ["C", 0.1667, 1.0, 0.537], ["C", 0.3333, 0.3333, 0.537], ["C", 0.5, 0.6667, 0.537], ["C", 0.5, 0.1667, 0.537], ["C", 0.6667, 0.5, 0.537], ["C", 0.8333, 0.8333, 0.537], ["C", 0.6667, 1.0, 0.537], ["C", 0.8333, 0.3333, 0.537], ["C", 0.0, 0.6667, 0.537], ["C", 0.0, 0.1667, 0.537], ["Si", 0.1667, 0.5, 0.495], ["Si", 0.3333, 0.8333, 0.495], ["Si", 0.1667, 1.0, 0.495], ["Si", 0.3333, 0.3333, 0.495], ["Si", 0.5, 0.6667, 0.495], ["Si", 0.5, 0.1667, 0.495], ["Si", 0.6667, 0.5, 0.495], ["Si", 0.8333, 0.8333, 0.495], ["Si", 0.6667, 1.0, 0.495], ["Si", 0.8333, 0.3333, 0.495], ["Si", 0.0, 0.6667, 0.495], ["Si", 0.0, 0.1667, 0.495], ["C", 0.1667, 0.6667, 0.4811], ["C", 0.3333, 0.0, 0.4811], ["C", 0.1667, 0.1667, 0.4811], ["C", 0.3333, 0.5, 0.4811], ["C", 0.5, 0.8333, 0.4811], ["C", 0.5, 0.3333, 0.4811], ["C", 0.6667, 0.6667, 0.4811], ["C", 0.8333, 0.0, 0.4811], ["C", 0.6667, 0.1667, 0.4811], ["C", 0.8333, 0.5, 0.4811], ["C", 0.0, 0.8333, 0.4811], ["C", 0.0, 0.3333, 0.4811], ["Si", 0.1667, 0.6667, 0.4393], ["Si", 0.3333, 0.0, 0.4393], ["Si", 0.1667, 0.1667, 0.4393], ["Si", 0.3333, 0.5, 0.4393], ["Si", 0.5, 0.8333, 0.4393], ["Si", 0.5, 0.3333, 0.4393], ["Si", 0.6667, 0.6667, 0.4393], ["Si", 0.8333, 0.0, 0.4393], ["Si", 0.6667, 0.1667, 0.4393], ["Si", 0.8333, 0.5, 0.4393], ["Si", 0.0, 0.8333, 0.4393], ["Si", 0.0, 0.3333, 0.4393], ["C", 1.0, 0.5, 0.4255], ["C", 0.1667, 0.8333, 0.4255], ["C", 0.0, 0.0, 0.4255], ["C", 0.1667, 0.3333, 0.4255], ["C", 0.3333, 0.6667, 0.4255], ["C", 0.3333, 0.1667, 0.4255], ["C", 0.5, 0.5, 0.4255], ["C", 0.6667, 0.8333, 0.4255], ["C", 0.5, 1.0, 0.4255], ["C", 0.6667, 0.3333, 0.4255], ["C", 0.8333, 0.6667, 0.4255], ["C", 0.8333, 0.1667, 0.4255], ["Si", 1.0, 0.5, 0.3836], ["Si", 0.1667, 0.8333, 0.3836], ["Si", 0.0, 0.0, 0.3836], ["Si", 0.1667, 0.3333, 0.3836], ["Si", 0.3333, 0.6667, 0.3836], ["Si", 0.3333, 0.1667, 0.3836], ["Si", 0.5, 0.5, 0.3836], ["Si", 0.6667, 0.8333, 0.3836], ["Si", 0.5, 1.0, 0.3836], ["Si", 0.6667, 0.3333, 0.3836], ["Si", 0.8333, 0.6667, 0.3836], ["Si", 0.8333, 0.1667, 0.3836], ["C", 0.1667, 0.6667, 0.3696], ["C", 0.3333, 0.0, 0.3696], ["C", 0.1667, 0.1667, 0.3696], ["C", 0.3333, 0.5, 0.3696], ["C", 0.5, 0.8333, 0.3696], ["C", 0.5, 0.3333, 0.3696], ["C", 0.6667, 0.6667, 0.3696], ["C", 0.8333, 0.0, 0.3696], ["C", 0.6667, 0.1667, 0.3696], ["C", 0.8333, 0.5, 0.3696], ["C", 0.0, 0.8333, 0.3696], ["C", 0.0, 0.3333, 0.3696], ["H", 0.1667, 0.6667, 0.346], ["H", 0.3333, 0.0, 0.346], ["H", 0.1667, 0.1667, 0.346], ["H", 0.3333, 0.5, 0.346], ["H", 0.5, 0.8333, 0.346], ["H", 0.5, 0.3333, 0.346], ["H", 0.6667, 0.6667, 0.346], ["H", 0.8333, 0.0, 0.346], ["H", 0.6667, 0.1667, 0.346], ["H", 0.8333, 0.5, 0.346], ["H", 0.0, 0.8333, 0.346], ["H", 0.0, 0.3333, 0.346], ["Si", 0.0021, 0.5017, 0.0001], ["Si", 0.166, 0.8402, 0.9994], ["Si", 0.9993, 0.0029, 0.9994], ["Si", 0.1645, 0.3337, 0.9997], ["Si", 0.3356, 0.668, 0.9987], ["Si", 0.3324, 0.1676, 0.0021], ["Si", 0.5006, 0.4993, 0.9987], ["Si", 0.6697, 0.832, 0.9995], ["Si", 0.4969, 0.0006, 0.0016], ["Si", 0.6688, 0.3364, 0.0012], ["Si", 0.8318, 0.6637, 0.9997], ["Si", 0.8259, 0.163, 0.0006], ["C", 0.1688, 0.6704, 0.0125], ["C", 0.3316, 0.0006, 0.0151], ["C", 0.165, 0.1678, 0.0139], ["C", 0.3329, 0.5005, 0.013], ["C", 0.5018, 0.8338, 0.013], ["C", 0.5011, 0.3348, 0.0141], ["C", 0.6664, 0.6651, 0.0135], ["C", 0.8331, 1.0, 0.0139], ["C", 0.6637, 0.1676, 0.0148], ["C", 0.8358, 0.501, 0.0141], ["C", 0.9971, 0.8344, 0.0131], ["C", 0.9973, 0.3326, 0.0133], ["Si", 0.1673, 0.6674, 0.0551], ["Si", 0.3328, 0.9998, 0.0562], ["Si", 0.1658, 0.1667, 0.0558], ["Si", 0.3333, 0.5002, 0.0552], ["Si", 0.5003, 0.8329, 0.0554], ["Si", 0.5004, 0.3339, 0.0558], ["Si", 0.6666, 0.6663, 0.0554], ["Si", 0.8335, 0.9996, 0.0556], ["Si", 0.666, 0.1669, 0.0561], ["Si", 0.8338, 0.5001, 0.0559], ["Si", 0.9991, 0.8336, 0.0553], ["Si", 0.9995, 0.3332, 0.0555], ["C", 0.1667, 0.5, 0.0695], ["C", 0.3333, 0.8333, 0.0695], ["C", 0.1667, 1.0, 0.0695], ["C", 0.3333, 0.3333, 0.0695], ["C", 0.5, 0.6667, 0.0695], ["C", 0.5, 0.1667, 0.0695], ["C", 0.6667, 0.5, 0.0695], ["C", 0.8333, 0.8333, 0.0695], ["C", 0.6667, 1.0, 0.0695], ["C", 0.8333, 0.3333, 0.0695], ["C", 0.0, 0.6667, 0.0695], ["C", 0.0, 0.1667, 0.0695], ["Si", 0.1667, 0.5, 0.1114], ["Si", 0.3333, 0.8333, 0.1114], ["Si", 0.1667, 1.0, 0.1114], ["Si", 0.3333, 0.3333, 0.1114], ["Si", 0.5, 0.6667, 0.1114], ["Si", 0.5, 0.1667, 0.1114], ["Si", 0.6667, 0.5, 0.1114], ["Si", 0.8333, 0.8333, 0.1114], ["Si", 0.6667, 1.0, 0.1114], ["Si", 0.8333, 0.3333, 0.1114], ["Si", 0.0, 0.6667, 0.1114], ["Si", 0.0, 0.1667, 0.1114], ["C", 0.1667, 0.6667, 0.1254], ["C", 0.3333, 0.0, 0.1254], ["C", 0.1667, 0.1667, 0.1254], ["C", 0.3333, 0.5, 0.1254], ["C", 0.5, 0.8333, 0.1254], ["C", 0.5, 0.3333, 0.1254], ["C", 0.6667, 0.6667, 0.1254], ["C", 0.8333, 0.0, 0.1254], ["C", 0.6667, 0.1667, 0.1254], ["C", 0.8333, 0.5, 0.1254], ["C", 0.0, 0.8333, 0.1254], ["C", 0.0, 0.3333, 0.1254], ["Si", 0.1667, 0.6667, 0.1672], ["Si", 0.3333, 0.0, 0.1672], ["Si", 0.1667, 0.1667, 0.1672], ["Si", 0.3333, 0.5, 0.1672], ["Si", 0.5, 0.8333, 0.1672], ["Si", 0.5, 0.3333, 0.1672], ["Si", 0.6667, 0.6667, 0.1672], ["Si", 0.8333, 0.0, 0.1672], ["Si", 0.6667, 0.1667, 0.1672], ["Si", 0.8333, 0.5, 0.1672], ["Si", 0.0, 0.8333, 0.1672], ["Si", 0.0, 0.3333, 0.1672], ["C", 1.0, 0.5, 0.181], ["C", 0.1667, 0.8333, 0.181], ["C", 0.0, 0.0, 0.181], ["C", 0.1667, 0.3333, 0.181], ["C", 0.3333, 0.6667, 0.181], ["C", 0.3333, 0.1667, 0.181], ["C", 0.5, 0.5, 0.181], ["C", 0.6667, 0.8333, 0.181], ["C", 0.5, 1.0, 0.181], ["C", 0.6667, 0.3333, 0.181], ["C", 0.8333, 0.6667, 0.181], ["C", 0.8333, 0.1667, 0.181], ["Si", 1.0, 0.5, 0.2229], ["Si", 0.1667, 0.8333, 0.2229], ["Si", 0.0, 0.0, 0.2229], ["Si", 0.1667, 0.3333, 0.2229], ["Si", 0.3333, 0.6667, 0.2229], ["Si", 0.3333, 0.1667, 0.2229], ["Si", 0.5, 0.5, 0.2229], ["Si", 0.6667, 0.8333, 0.2229], ["Si", 0.5, 1.0, 0.2229], ["Si", 0.6667, 0.3333, 0.2229], ["Si", 0.8333, 0.6667, 0.2229], ["Si", 0.8333, 0.1667, 0.2229], ["C", 0.1667, 0.6667, 0.2369], ["C", 0.3333, 0.0, 0.2369], ["C", 0.1667, 0.1667, 0.2369], ["C", 0.3333, 0.5, 0.2369], ["C", 0.5, 0.8333, 0.2369], ["C", 0.5, 0.3333, 0.2369], ["C", 0.6667, 0.6667, 0.2369], ["C", 0.8333, 0.0, 0.2369], ["C", 0.6667, 0.1667, 0.2369], ["C", 0.8333, 0.5, 0.2369], ["C", 0.0, 0.8333, 0.2369], ["C", 0.0, 0.3333, 0.2369], ["H", 0.1667, 0.6667, 0.2605], ["H", 0.3333, 0.0, 0.2605], ["H", 0.1667, 0.1667, 0.2605], ["H", 0.3333, 0.5, 0.2605], ["H", 0.5, 0.8333, 0.2605], ["H", 0.5, 0.3333, 0.2605], ["H", 0.6667, 0.6667, 0.2605], ["H", 0.8333, 0.0, 0.2605], ["H", 0.6667, 0.1667, 0.2605], ["H", 0.8333, 0.5, 0.2605], ["H", 0.0, 0.8333, 0.2605], ["H", 0.0, 0.3333, 0.2605], ["O", 0.2249, 0.0213, 0.855], ["O", 0.0064, 0.5079, 0.9629], ["O", 0.7955, 0.992, 0.9107], ["O", 0.6911, 0.1417, 0.7937], ["Tb", 0.8676, 0.5652, 0.7378], ["Sc", 0.1523, 0.1692, 0.865], ["O", 0.1998, 0.0101, 0.7546], ["Tb", 0.9809, 0.9623, 0.7417], ["Tb", 0.4289, 0.0758, 0.8767], ["O", 0.5593, 0.6818, 0.6949], ["O", 0.3583, 0.8715, 0.9041], ["Tb", 0.7054, 0.1196, 0.7418], ["O", 0.1673, 0.2576, 0.9085], ["O", 0.3235, 0.853, 0.6959], ["O", 0.7979, 0.7242, 0.8608], ["O", 0.6727, 0.8413, 0.6421], ["O", 0.6133, 0.1374, 0.912], ["O", 0.9523, 0.1666, 0.8611], ["Tb", 0.7557, 0.2208, 0.8714], ["O", 0.6462, 0.3128, 0.6464], ["Tb", 0.0978, 0.3987, 0.7462], ["O", 0.4979, 0.4942, 0.9629], ["O", 0.1309, 0.3823, 0.6979], ["Tb", 0.8431, 0.8499, 0.6719], ["O", 0.2305, 0.5674, 0.903], ["O", 0.1815, 0.3385, 0.6412], ["O", 0.3449, 0.676, 0.644], ["O", 0.5786, 0.9814, 0.8572], ["O", 0.1556, 0.6578, 0.8516], ["Tb", 0.5826, 0.9194, 0.932], ["O", 0.858, 0.4971, 0.6909], ["Sc", 0.5078, 0.18, 0.9433], ["O", 0.6674, 0.091, 0.6933], ["O", 0.5435, 0.6997, 0.8984], ["Sc", 0.1879, 0.1032, 0.9319], ["O", 0.0138, 0.5012, 0.6445], ["O", 0.8442, 0.538, 0.7888], ["O", 0.5874, 0.5104, 0.8161], ["O", 0.8035, 0.1487, 0.9651], ["O", 0.1432, 0.1705, 0.8179], ["Tb", 0.655, 0.4838, 0.6757], ["Tb", 0.6649, 0.3378, 0.8095], ["Tb", 0.153, 0.1699, 0.6712], ["O", 0.8716, 0.3459, 0.7359], ["O", 0.8259, 0.6644, 0.6447], ["Tb", 0.5298, 0.8687, 0.6738], ["O", 0.5358, 0.8554, 0.7549], ["O", 0.3028, 0.402, 0.8566], ["O", 0.6808, 0.8303, 0.9632], ["O", 0.3271, 0.8687, 0.7974], ["O", 0.0012, 0.996, 0.6412], ["O", 0.5989, 0.2892, 0.8567], ["Tb", 0.9334, 0.1872, 0.8078], ["O", 0.6256, 0.4769, 0.7286], ["O", 0.32, 0.1473, 0.6426], ["Tb", 0.0764, 0.6149, 0.8027], ["O", 0.9635, 0.6623, 0.9114], ["Tb", 0.0881, 0.4324, 0.8668], ["Tb", 0.3383, 0.4836, 0.9326], ["O", 0.3753, 0.2706, 0.6943], ["Tb", 0.5629, 0.6503, 0.7421], ["Tb", 0.1839, 0.7105, 0.9336], ["O", 0.5004, 0.4963, 0.643], ["Tb", 0.7495, 0.9056, 0.8635], ["Tb", 0.0373, 0.7902, 0.8675], ["Tb", 0.4196, 0.2689, 0.7423], ["Tb", 0.0819, 0.6957, 0.6762], ["O", 0.1305, 0.4267, 0.7986], ["O", 0.0274, 0.7998, 0.8168], ["Tb", 0.2311, 0.018, 0.8043], ["O", 0.7891, 0.7606, 0.759], ["O", 0.9614, 0.0427, 0.6998], ["Tb", 0.4542, 0.1116, 0.6769], ["O", 0.8314, 0.65, 0.9632], ["O", 0.4913, 0.9952, 0.6412], ["O", 0.3394, 0.6689, 0.9616], ["O", 0.1666, 0.8572, 0.9636], ["O", 0.1177, 0.6343, 0.752], ["O", 0.9148, 0.3666, 0.9048], ["O", 0.355, 0.4485, 0.7561], ["Tb", 0.7974, 0.72, 0.8067], ["O", 0.7915, 0.9395, 0.8151], ["Tb", 0.3276, 0.3891, 0.8053], ["Tb", 0.9567, 0.2121, 0.9308], ["Tb", 0.3202, 0.8746, 0.7451], ["Tb", 0.5552, 0.5428, 0.8617], ["Tb", 0.8895, 0.3109, 0.6785], ["O", 0.5267, 0.7146, 0.8366], ["Tb", 0.3832, 0.7352, 0.8703], ["O", 0.0472, 0.9597, 0.9011], ["O", 0.3787, 0.1844, 0.9104], ["O", 0.4905, 0.0052, 0.9653], ["Tb", 0.3376, 0.5085, 0.6716], ["O", 0.9602, 0.7776, 0.707], ["O", 0.9575, 0.1535, 0.7597], ["Sc", 0.8509, 0.4873, 0.937], ["O", 0.4921, 0.1133, 0.7336], ["O", 0.002, 0.0108, 0.9619], ["O", 0.8917, 0.3704, 0.8353], ["O", 0.6768, 0.3442, 0.964], ["Tb", 0.8558, 0.8242, 0.9325], ["O", 0.1579, 0.3312, 0.9632], ["O", 0.8492, 0.1691, 0.6421], ["Tb", 0.5562, 0.9062, 0.8043], ["O", 0.3333, 0.1664, 0.9661], ["O", 0.16, 0.8399, 0.6416], ["O", 0.4247, 0.2403, 0.7928]]}, "definitions": "The barrier for holes is the channel's valence edge less the insulator's, and that for electrons is the insulator's conduction edge less the channel's. By our own rule, the glass's valence edge passes over one filled level for every 20 anions, which in oxides usually puts it 0.2 to 0.7 eV under the highest, and with nitrogen can put it further. Its conduction edge passes over up to as many empty levels that are spread over fewer than ten atoms.", "run_times": ["r²SCAN and HSE06 on the channel's crystal in our DFT code (8 atoms): 8 s on 16 vCPUs (Intel Xeon).", "melt, quench and vibrations of the glass with PET-MAD, 6 runs (100 atoms): 1,042 to 1,573 s each on 4 vCPUs (AMD EPYC, Intel Xeon).", "r²SCAN relaxation of the glass in our DFT code, 6 runs (100 atoms): 205 to 774 s each on 16 vCPUs (Intel Xeon).", "levels of the glass in our DFT code, once with HSE06 and twice with dielectric-dependent PBE0, 6 runs (100 atoms): 378 to 716 s each on 16 vCPUs (Intel Xeon).", "melt and quench of the insulator on the channel with PET-MAD, 10 runs (275 atoms): 1,045 to 3,206 s each on 16 vCPUs (AMD EPYC, Intel Xeon).", "r²SCAN relaxation of the stack in our DFT code, 10 runs (371 atoms): 360 to 822 s each on 16 vCPUs (Intel Xeon)."]}